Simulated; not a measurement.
{"formula": "Na2NiPdF8", "space_group": "Cmmm", "property": "relaxed structure and formation energy", "method": {"name": "r²SCAN+U (U = 2.4 eV on Ni)", "program": "dft", "known_error": "On oxides and halides with a U in our tests, it missed measured formation enthalpies by 0.03 eV per atom and volumes by 1% on average. Its competing phases and elements may have used any of our builds. Put on one zero, their energies agreed within 0.13 meV per atom in nine of ten, but about one magnetic run in fifty ended in another state."}, "notes": ["A learned potential took the relaxation's first steps, and DFT finished it. No distortion of lower symmetry was looked for, except any that an order of spins or orbitals brings, so the crystal may be unstable against one.", "The hull is built from a list of measured and predicted phases of these elements, in the same method. Most of those were relaxed by a learned potential and then loosely by DFT, which in a few left the potential's cell as it was.", "The energies of the metals with a U, and of O₂, F₂ and Cl₂, each have a shift that is fitted to measured formation enthalpies.", "In our tests on fluorides of Cr and Co, the method favoured the metal's higher valence by about 0.2 eV per metal atom, which bears on the energy above the hull.", "A label such as F1 counts that element's sites, in the structure's order.", "The formation energy is relative to bcc Na, Ni's fitted energy, fcc Pd (ferromagnetic in r²SCAN, unlike the real metal; the moments lower that metal by about 10 meV per Pd atom) and F₂'s fitted energy.", "Our list of phases has no other structure of this formula, so none was compared.", "In our tests on five chlorides and bromides, the gap in r²SCAN with a U was up to 1.5 eV too narrow. We have tested no fluoride, whose gap may be several eV too narrow.", "r²SCAN+U can choose the wrong magnetic order, or give one to a crystal that really has none."], "caution": "Some of these results are doubtful; see the notes after them.", "values": {"formation_energy_eV_per_atom": -2.204, "energy_above_hull_meV_per_atom": 76, "band_gap_eV": 1.35, "gap_is_direct": false, "least_direct_gap_eV": 1.42, "density_g_per_cm3": 3.83, "volume_Å3_per_atom": 13.12, "magnetic_order": "ferromagnetic", "kind_of_order_is_decided_in_this_method": false, "net_moment_μB_per_formula_unit": 2.0, "dimensions_of_bonding": 3, "is_polar": false, "nearest_neighbours_Å": {"Ni–F": 1.88, "Pd–F": 1.91, "Na–F": 2.17}, "neighbours": {"Na": "6 F (2 at 2.17, 2 at 2.24 and 2 at 2.35 Å) [NaF₆ octahedron, angles 85 to 93°]", "Ni": "6 F (2 at 1.88 and 4 at 2.15 Å, the nearest two 180° apart) [NiF₆ octahedron, uneven bonds, angles 72 to 108°]", "Pd": "6 F (2 at 1.91 and 4 at 1.93 Å) [PdF₆ octahedron, angles 82 to 98°]", "F1": "1 Ni at 1.88 Å and 2 Na at 2.17 Å", "F2": "1 Pd at 1.91 Å and 2 Na at 2.24 Å", "F3": "1 Pd at 1.93 Å, 1 Ni at 2.15 Å and 1 Na at 2.35 Å"}, "shortest_distances_of_other_pairs_Å": {"Na–Na": 3.07, "Ni–Pd": 3.19, "Na–Ni": 3.75, "Na–Pd": 3.8}, "lowest_mixture_of_other_formulas": [{"formula": "Na2PdF6", "space_group": "P321", "share_of_atoms": 0.75, "formation_energy_eV_per_atom": -2.27, "structure_is_from": "the Materials Project"}, {"formula": "NiF2", "space_group": "P4_2/mnm", "share_of_atoms": 0.25, "formation_energy_eV_per_atom": -2.309, "structure_is_from": "the Materials Project"}], "energy_above_that_mixture_meV_per_atom": 76}, "structure": {"cell": {"a": 6.84, "b": 7.207, "c": 6.385}, "sites": [["Na", "4k", 0, 0, 0.2403], ["Ni", "2b", 0.5, 0, 0], ["Pd", "2c", 0.5, 0, 0.5], ["F", "4g", 0.2246, 0, 0], ["F", "4h", 0.221, 0, 0.5], ["F", "8n", 0, 0.3246, 0.2719]], "relaxed_in": "r²SCAN+U (U = 2.4 eV on Ni)", "before_relaxation": {"source": "a calculated one from the Alexandria database", "space_group": "Cmmm", "cell": {"a": 6.922, "b": 7.376, "c": 6.514}, "sites": [["Na", "4k", 0, 0, 0.2396], ["Ni", "2b", 0.5, 0, 0], ["Pd", "2c", 0.5, 0, 0.5], ["F", "4g", 0.2252, 0, 0], ["F", "4h", 0.2194, 0, 0.5], ["F", "8n", 0, 0.3263, 0.2711]]}}, "notes_on_the_results": {"notes": ["Another state ties with parallel spins, which are shown by convention.", "The lowest orders that were compared lie within 1 meV per magnetic atom of each other, so in this method the crystal would order only below about 10 K, if at all, unless other pairs of spins couple more strongly.", "Through its 6 F, Na shares edges with 2 Na, and corners with 4 Ni and 4 Pd. Through its 6 F, Ni shares edges with 2 Pd, and corners with 8 Na. Through its 6 F, Pd shares edges with 2 Ni, and corners with 8 Na.", "The magnetic order is undecided, since the lowest states are too close to rank with confidence.", "Occupations of the d shells' natural orbitals, out of 1 for each spin, with U = 2.4 eV on Ni: Ni, majority 1.00 × 4, 0.99 and minority 1.00 × 3, 0.13, 0.06.", "The band gap runs from the top of the valence bands at the zone-boundary point k = (0, 1, 0) in the minority spin to the bottom of the conduction bands at a point near k = (0.03, 0.33, 0.5) in the other. The least direct gap within one spin lies at a point near k = (0, 0.5, 0.5). Here k is in the reciprocal axes of the conventional cell."]}, "run_times": {"relaxation_and_ground_state": ["The learned potential PET-OMat, first guess at the structure, which DFT may not use (12 atoms): 8 s on 4 vCPUs (Intel Xeon).", "r²SCAN+U single point, 10 runs: from 8 s (12 atoms, 72 k-points, light settings) to 34 s (24 atoms, 32 k-points, spin-polarised, light settings) on 4 vCPUs (Intel Xeon), summing to 3.5 min.", "r²SCAN+U single point (24 atoms, 128 k-points, spin-polarised): 22 s on 16 vCPUs (Intel Xeon).", "r²SCAN+U relaxation (12 atoms, 60 k-points, spin-polarised, 7 steps): 13 s on 16 vCPUs (Intel Xeon).", "r²SCAN+U single point with band energies, 2 runs (12 atoms, 256 k-points, spin-polarised): 11 s (bands at 32 k-points) and 17 s (bands at 92 k-points) on 16 vCPUs (Intel Xeon).", "Together these used 31 vCPU-minutes."]}}